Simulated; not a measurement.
{"formula": "Na3LiPa2Se6", "space_group": "C2/m", "property": "effective masses", "method": {"name": "r²SCAN+rVV10 without spin–orbit coupling or phonons, as the bare bands' conductivity masses, averaged over each edge's carriers at 300 K", "program": "The DFT code and BoltzTraP2 26.3.1"}, "notes": ["A carrier's mass is the harmonic mean over directions.", "The distance to the next band is the least at one k-point, among the states within 0.1 eV of the edge.", "The moments are held in their order, which a real crystal may have lost at 300 K. Another order, even of nearly the same energy, can halve or double a heavy mass.", "Values are capped at 50 mₑ. A heavier mass is only rough, and the interpolation's noise can make it far too light.", "In reality an actinide's 5f bands are much changed by spin–orbit coupling and by correlation, which are left out, so the figures for any edge that is made of them are only a rough guide.", "Coordinates of k are in the reciprocal axes of the conventional cell.", "The remaining notes are on the crystal's structure and ground state.", "Few compounds of Pa have been made, so a missing competing phase is likelier than usual.", "A partly filled 5f shell has several states in r²SCAN, and a calculation can end in one that is up to 0.1 eV per atom above the lowest, with another gap and another ranking of the magnetic orders.", "r²SCAN puts the filled 5f levels of protactinium too high and the empty ones too low, so the real gap may be much wider than r²SCAN's.", "With spin–orbit coupling a gap in r²SCAN+rVV10 is usually too narrow, so it needn't be nearer the real one than the gap without.", "r²SCAN+rVV10 can choose the wrong magnetic order, or give one to a crystal that really has none."], "caution": "Some of these results are doubtful; see the notes after them.", "structure": {"cell": {"a": 7.202, "b": 12.466, "c": 7.231, "beta": 109.38}, "sites": [["Na", "2a", 0, 0, 0], ["Na", "4g", 0, 0.3364, 0], ["Li", "2d", 0, 0.5, 0.5], ["Pa", "4h", 0, 0.167, 0.5], ["Se", "4i", 0.2386, 0, 0.7341], ["Se", "8j", 0.2475, 0.3305, 0.7332]], "relaxed_in": "r²SCAN+rVV10", "starting_structure": "a calculated one from the Alexandria database"}, "values": {"electron_mass_mₑ": 8.8, "electron_masses_by_direction_mₑ": {"at 4° from [101]": 5.6, "at 4° from [10−1]": 11, "along b": 14}, "electron_density_of_states_mass_mₑ": 12, "effective_density_of_conduction_states_at_300_K_per_cm3": 1.1e+21, "conduction_bottom_at": "near k = (0.63, 0.02, −0.56)", "distance_to_the_next_conduction_band_of_its_spin_eV": 0.0, "hole_mass_mₑ": "over 50", "hole_masses_by_direction_mₑ": {"along c": "over 50", "along b": "over 50", "normal to the bc plane": "over 50"}, "hole_density_of_states_mass_mₑ": 31, "effective_density_of_valence_states_at_300_K_per_cm3": 4.3e+21, "valence_top_at": "zone-boundary point k = (0, 1, 0)", "distance_to_the_next_valence_band_of_its_spin_eV": 1.84}, "ground_state": {"method": "r²SCAN+rVV10", "program": "dft", "energy_above_hull_meV_per_atom": 3, "magnetic_order": "antiferromagnetic"}, "notes_on_the_results": {"notes": ["Holes, whose edge lies at the zone-boundary point k = (0, 1, 0): 170 mₑ along c, 1200 along b and 1700 normal to the bc plane, with a harmonic mean of 410. Their density-of-states mass, with all bands and valleys, is 30.7 mₑ. At the edge's own wavevector, the next band of its spin lies 1.84 eV lower. Among the states within 0.1 eV of the edge, that vertical distance is no smaller.", "HSE06 puts the conduction bottom at zone-boundary point k = (0, 1, 0), so the electrons' masses may differ from these.", "The gap of these bands, 0.85 eV, is well under HSE06's, 2.25, so their edges may be other states than the real ones, or have other shapes.", "The remaining notes are on the crystal's structure and ground state.", "The ground state's moments on protactinium are the spins alone, without the orbital moments that spin–orbit coupling brings. The real moments on protactinium, and their order, may be quite different, or they may vanish."], "on_the_method": {"known_error": "We have no test on magnets or on bands as narrow as its electrons' and holes', whose masses depend strongly on the functional, and whose real carriers often hop as small polarons."}}, "run_times": {"this_property": ["r²SCAN+rVV10 single point with band energies, 6 runs (12 atoms, 135 k-points, spin-polarised): from 16 s (bands at 1 k-point) to 1.9 min (bands at 320 k-points) on 16 vCPUs, summing to 5.5 min.", "BoltzTraP2, band interpolation and Boltzmann transport (12 atoms, 10 bands, 315 irreducible k-points): 7 s on 4 vCPUs (AMD EPYC).", "Together these used 89 vCPU-minutes."]}}